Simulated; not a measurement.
{"formula": "Rb2Ge2S5", "space_group": "C2/c", "property": "lattice thermal conductivity", "of": {"temperature_K": 300}, "method": {"name": "the phonons' Boltzmann equation with three-phonon, four-phonon and isotope scattering, and wave-like tunnelling between branches, on forces from r²SCAN+rVV10", "program": "The DFT code, phono3py 4.13 and FourPhonon 1.3, with our own scripts for the force constants", "known_error": "In our test of r²SCAN near 300 K on 44 crystals that are bonded in three dimensions, it lay typically 13% above single crystals' measured values and 50% above polycrystals', and one in ten was off by a factor of 2."}, "notes": ["The crystal is taken as perfectly ordered, and any mixing of its elements on one kind of site, as in a solid solution, would usually lower the conductivity, and greatly if their masses differ widely.", "The conductivity is a mean over directions, for the perfect lattice as it is at 0 K, whether or not that survives to this temperature.", "The force constants were fitted to the forces in 70 randomly displaced supercells, with Born charges found by perturbation theory with r²SCAN.", "The strongest bonds set the cubic forces' share, which says little of a loosely held atom.", "The carriers' medians are weighted by the heat that each mode carries, and that of the free path needn't be the product of the other two. These medians follow whichever modes still carry the heat, so more scattering can raise them.", "Branches are counted from the lowest at each wavevector.", "The phonons' mesh has 126 wavevectors, and a listed mode's share of the heat is that of all its equivalent wavevectors together. The modes nearest Γ also stand for the longer waves that the mesh misses, so their shares, and those of the lowest frequencies, depend on the mesh. The four-phonon rates are sampled at random, so the lifetime and share of a mode that is scattered mostly that way can be far off.", "Tunnelling between branches is in the conductivity, and is left out of the shares of the heat and of the medians.", "An element's sites are numbered in the order in which the structure lists them.", "Wavevectors q are in the reciprocal axes of the conventional cell.", "The remaining notes are on the crystal's structure and ground state.", "The gap in r²SCAN+rVV10 is typically 20 to 30% too narrow, by our tests."], "structure": {"cell": {"a": 15.315, "b": 15.375, "c": 9.082, "beta": 106.94}, "sites": [["Rb", "8f", 0.1345, 0.0716, 0.1314], ["Rb", "8f", 0.1555, 0.3646, 0.3801], ["Ge", "8f", 0.0673, 0.2035, 0.6177], ["Ge", "8f", 0.1074, 0.3733, 0.9065], ["S", "4e", 0, 0.542, 0.25], ["S", "4e", 0, 0.8847, 0.25], ["S", "8f", 0.0422, 0.2847, 0.0414], ["S", "8f", 0.1201, 0.1261, 0.4703], ["S", "8f", 0.1753, 0.2876, 0.7691], ["S", "8f", 0.2092, 0.4483, 0.0632]], "relaxed_in": "r²SCAN+rVV10", "starting_structure": "a calculated one from the Materials Project"}, "values": {"conductivity_W_per_m_K": 0.39, "conductivity_by_axis_W_per_m_K": {"a": 0.45, "b": 0.37, "c": 0.4}, "principal_conductivities_W_per_m_K": [0.31, 0.37, 0.49], "isotopically_pure_conductivity_W_per_m_K": 0.39, "conductivity_in_100_nm_grains_W_per_m_K": 0.35, "conductivity_by_axis_within_one_100_nm_grain_W_per_m_K": {"a": 0.4, "b": 0.34, "c": 0.37}, "frequency_below_which_heat_is_carried_in_100_nm_grains_cm-1": {"50%": 23, "90%": 75}, "percent_of_heat_by_the_lowest_three_branches_in_100_nm_grains": 64, "lattice_thermal_diffusivity_mm2_per_s": 0.3, "isochoric_heat_capacity_MJ_per_m3_K": 1.32, "heat_carriers": {"median_free_path_nm": 13, "median_speed_km_per_s": 1.4, "median_lifetime_ps": 7.8, "percent_of_heat_capacity_that_carries_half_the_heat": 0.44}, "frequency_below_which_heat_is_carried_cm-1": {"50%": 21, "90%": 69}, "percent_of_heat_by_frequency_cm-1": {"0 to 20": 41, "20 to 40": 37, "40 to 60": 9, "60 to 80": 6, "80 to 100": 2, "100 to 120": 0, "over 120": 5}, "percent_of_heat_by_branch": {"1": 20, "2": 24, "3": 25, "4": 3, "5": 3, "6": 1, "7 to 108": 23}, "modes_that_carry_the_most_heat": [{"branch": 3, "at": "q = (1/3, 0, 0)", "equivalent_wavevectors": 2, "frequency_cm-1": 21, "speed_km_per_s": 2.7, "lifetime_ps": 13, "percent_of_heat": 5.2}, {"branch": 3, "at": "q = (0, 0, 1/7)", "equivalent_wavevectors": 2, "frequency_cm-1": 16, "speed_km_per_s": 2.9, "lifetime_ps": 15, "percent_of_heat": 4.6}, {"branch": 3, "at": "q = (0, 1/3, 0)", "equivalent_wavevectors": 2, "frequency_cm-1": 21, "speed_km_per_s": 2.6, "lifetime_ps": 12, "percent_of_heat": 4.4}, {"branch": 3, "at": "q = (1/3, 0, −1/7)", "equivalent_wavevectors": 2, "frequency_cm-1": 26, "speed_km_per_s": 2.9, "lifetime_ps": 9.2, "percent_of_heat": 3.9}, {"branch": 3, "at": "q = (0, 1/3, 1/7)", "equivalent_wavevectors": 4, "frequency_cm-1": 24, "speed_km_per_s": 2.2, "lifetime_ps": 7.5, "percent_of_heat": 3.1}, {"branch": 2, "at": "q = (0, 1/3, 0)", "equivalent_wavevectors": 2, "frequency_cm-1": 13, "speed_km_per_s": 1.7, "lifetime_ps": 18, "percent_of_heat": 2.9}, {"branch": 2, "at": "q = (1/3, 0, −1/7)", "equivalent_wavevectors": 2, "frequency_cm-1": 14, "speed_km_per_s": 1.6, "lifetime_ps": 21, "percent_of_heat": 2.8}, {"branch": 2, "at": "q = (0, 1/3, 1/7)", "equivalent_wavevectors": 4, "frequency_cm-1": 16, "speed_km_per_s": 1.7, "lifetime_ps": 12, "percent_of_heat": 2.8}], "heat_capacity_weighted_anharmonic_linewidth_percent_of_frequency": 3.8, "cubic_forces_at_classical_thermal_displacements_percent_of_harmonic": 19, "four_phonon_percent_of_heat_carrying_phonons_scattering": 16, "tunnelling_percent_of_conductivity": 38}, "ground_state": {"method": "r²SCAN+rVV10", "program": "dft", "energy_above_hull_meV_per_atom": 0, "magnetic_order": "none"}, "notes_on_the_results": {"notes": ["The direction of the lowest principal value lies 29° from the normal to a and b.", "The conductivity would be 13% higher without four-phonon scattering, and unchanged in the relaxation-time approximation.", "Our own correction for the longest sound waves, which phono3py's mesh samples poorly, gives 13% of the conductivity.", "The grains' walls are taken to scatter every phonon. The conductivity in grains includes 0.15 W/(m K) of tunnelling, which was calculated again with the walls' scattering added to the modes' widths. The values by axis within one grain include tunnelling.", "Tunnelling isn't calculated again for the mean values without four-phonon scattering and with one isotope of each element, but is held at 0.15 W/(m K).", "By the fitted force constants, the lowest optical mode at Γ is 31 cm⁻¹, with 56% of its kinetic energy on Rb (30% on Rb1 and 26% on Rb2), 33% on S (13% on S4) and 11% on Ge; and the lowest mode of the waves that double the cell, at the zone-boundary point q = (1, 0, 0), is 19 cm⁻¹, moving the atoms mostly along c, with 38% of its kinetic energy on Rb (19% on Rb2 and 19% on Rb1), 32% on S and 30% on Ge (16% on Ge1 and 15% on Ge2). Under 40 cm⁻¹ the fit can be off by tens of cm⁻¹, and can hide a weak instability. A mode can be low because its atoms are heavy, so these shares needn't show which atom is held most loosely.", "A separate calculation of its harmonic spectrum, by frozen waves, found no imaginary mode at its own wavevectors."]}, "run_times": {"this_property": ["Drawing of randomly displaced supercells: 5 s on 4 vCPUs (Intel Xeon).", "r²SCAN+rVV10 single point, 74 runs: from 15 s (144 atoms, 2 k-points) to 6.1 min (180 atoms, 2×2×2 k-mesh) on 16 vCPUs, summing to 55 min.", "r²SCAN DFPT permittivity and Born charges with their ground state (36 atoms, 18 k-points, further k-points of its own for the field's response): 33 s on 16 vCPUs (AMD EPYC).", "phono3py and FourPhonon, phonon Boltzmann transport with three-phonon scattering and randomly sampled four-phonon processes, after a fit of force constants to given forces (36 atoms, 126 three-phonon q-points): 14 min on 16 vCPUs (Intel Xeon).", "Together these used 18 vCPU-hours."]}}